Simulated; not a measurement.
{"formula": "LaTa3O9", "space_group": "C2/m", "property": "point defect", "of": {"defect": "Ti on Ta's site", "site": ["Ta", "4i", 0.424, 0, 0.26]}, "method": {"name": "HSE06 supercell at one k-point, with the atoms held where r²SCAN left them after a search in PBEsol, and corrected for its size", "program": "VASP 6.6.1, with our DFT code for the band gap and the permittivities, and pydefect 0.10.1 for the correction", "known_error": "Only two deep acceptors' levels were checked, which were 0.06 and 0.13 eV deeper than measured; it binds localised holes less deeply than our study in r²SCAN, by up to 2 eV in the widest gaps."}, "notes": ["Where Ti has a partly filled d or f shell, its levels are less sure, since its structures and spins come from semilocal functionals, and a hybrid too can misplace such a shell.", "Only the nearest neighbours are listed, so longer bonds may be left out.", "In such a compound of Ta, HSE06's gap may be too wide as well as too narrow, and the levels' depths err with it.", "The remaining notes are on the crystal's structure and ground state.", "The gap in r²SCAN is typically 20 to 30% too narrow, by our tests."], "caution": "Some of these results are doubtful; see the notes after them.", "values": {"host_band_gap_eV": 3.79, "stable_charges": null, "transition_levels": [{"charges": "+2/-1", "above_valence_band_eV": null, "below_conduction_band_eV": null}]}, "structure": {"cell": {"a": 16.651, "b": 5.541, "c": 9.689, "beta": 125.02}, "sites": [["La", "4i", 0.1681, 0, 0.0008], ["Ta", "4i", 0.0846, 0, 0.2518], ["Ta", "4i", 0.2473, 0, 0.734], ["Ta", "4i", 0.424, 0, 0.26], ["O", "2a", 0, 0, 0], ["O", "2d", 0, 0.5, 0.5], ["O", "4i", 0.1656, 0, 0.4963], ["O", "4i", 0.3248, 0, 0.0004], ["O", "8j", 0.0091, 0.2406, 0.7673], ["O", "8j", 0.165, 0.2412, 0.233], ["O", "8j", 0.1734, 0.2495, 0.7703]], "relaxed_in": "r²SCAN", "starting_structure": "a calculated one from the Materials Project"}, "ground_state": {"method": "r²SCAN", "program": "our DFT code", "energy_above_hull_meV_per_atom": 16, "magnetic_order": "none"}, "notes_on_the_results": {"notes": ["Charges from +3 to −2 were calculated, in a supercell of 78 atoms whose images lie 9.7 Å apart. There, at one mean-value k-point, away from Γ, VASP relaxed 20 defect structures with PBEsol, and then, with r²SCAN, the best at each charge that the defect held. A relaxation stops, often at its first step in the second functional, once it is predicted to gain under 4 meV more in the first or 8 meV in the second, and that gain is counted. One that runs out of steps may have up to 50 meV left. The size correction (after Kumagai and Oba) uses a static permittivity of 58 to 131 by axis. Of three sites it is on the one that is lowest at a charge of −1, by 0.03 and 0.04 eV in PBEsol. Its other charges were started only there, and on another site its levels may differ.", "VASP then ran HSE06 on five of the defect's structures and on the perfect cell, with the atoms held. Those are the states that were stable in r²SCAN or might become so, with any other spin that lay lowest in PBEsol but that neither of the two could hold, and the hybrid hasn't tested any other charge. The valence-band top is the perfect cell's highest level, moved by r²SCAN's step from its k-point to the true top, and the gap of 3.8 eV is HSE06's by our DFT code. These values leave out spin–orbit coupling, which narrows the ground state's gap by 0.05 eV.", "The study in r²SCAN has these doubts. The closed shell at a charge of +1 came out unstable beside a stable open one, from whose structure it wasn't started. So a lower form or spin of it may have been missed, and its energy and levels aren't settled. A hole traps itself beside it by 0.83 eV, and in the perfect crystal by 0.82 eV, so the defect hardly binds it, and the energy and levels at a charge of 0 aren't counted. The hybrid ran only on its structures, so a level beside a charge of +1 and 0 isn't settled here either.", "As the Fermi level rises through the gap, the defect's charge seems to go from +2 to −1. (+2/−1) isn't settled, and came out 0.85 eV above the valence-band top and 2.94 eV below the conduction-band bottom. It takes more than one electron at once (negative U), and there the charge +1 lies 0.64 eV higher and 0 lies 0.15 eV higher.", "Counting from the valence-band top, the study from r²SCAN's energies, in the same gap, has (+2/0) at 0.73 eV; (0/−1) at 0.83 eV. That study's energy at a charge of 0 isn't plain r²SCAN's, whose self-interaction tends to spread a carrier. The trapped hole's energy is taken from its orbital, as calculated in the same structure without that carrier. Not all of that study's levels are settled.", "At a charge of −1, it has 6 O at 1.86 to 2.11 Å, where Ta had 6 O at 1.91 to 2.07 Å. At a charge of +2, with one unpaired electron and 92% of the atoms' spin on two O, it has 6 O at 1.81 to 2.11 Å, where Ta had 6 O at 1.91 to 2.07 Å, and lies 0.3 Å off the site, and one O atom has moved 1.7 Å off its site, and two O have formed a bond of 1.35 Å.", "At a charge of +2, HSE06 leaves a force of 1.5 eV/Å, net of any in the perfect cell, on an atom, so that state might gain up to some tenths of an eV by relaxing. With self-interaction taken out, the study in r²SCAN traps a hole 0.83 eV from the valence-band top, at a charge of 0. Methods can differ by half an eV or more on such a carrier, even on one structure.", "The remaining notes are on the crystal's structure and ground state.", "The crystal lies 16 meV per atom above another structure of this formula, one built by analogy with a form of PrTa₃O₉, in space group P2_1/m.", "Another structure of this formula, a measured one (COD 1540895) in space group Pnma, lies 12 meV per atom below the crystal."]}, "run_times": {"this_property": ["Our DFT code, r²SCAN single point (26 atoms, 36 k-points): 16 s on 4 vCPUs (AMD EPYC).", "Our DFT code, HSE06 single point with band energies (26 atoms, 36 k-points, bands at 4 k-points): 4.8 min on 16 vCPUs (AMD EPYC).", "Our DFT code, r²SCAN single point with band energies (26 atoms, 72 k-points, bands at 4 k-points): 10 s on 16 vCPUs (AMD EPYC).", "Our DFT code, r²SCAN DFPT Γ-point phonons, permittivity and Born charges with their ground state (26 atoms, 36 k-points, further k-points of its own for the field's response): 1.9 min on 16 vCPUs (AMD EPYC).", "Our DFT code, r²SCAN DFPT Γ-point phonons with their ground state (26 atoms, 108 k-points): 2.4 min on 16 vCPUs (AMD EPYC).", "pydefect, finite-size charge corrections, 35 runs: 2 to 4 s each on 4 vCPUs, summing to 83 s.", "Its runs, timed or not, include those on the perfect crystal, and the semilocal search for the defect's structures."]}}